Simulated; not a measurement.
{"formula": "GaSnBrCl4", "space_group": "C2/m", "property": "refractive index and optical absorption", "method": {"name": "r²SCAN+rVV10 by independent particles, moved to HSE06's gap, without excitons, local fields, phonons or spin–orbit coupling", "program": "dft", "known_error": "In our tests on 54 crystals with direct gaps over 1.2 eV, it missed the refractive index measured below the gap by 3% on average, while Abbe numbers were about a quarter too high, and absorption near the edge was often only half the measured."}, "notes": ["Local fields would lower the index and the absorption most for light polarised perpendicular to its layers. In our tests on four layered semiconductors, that index less the one within the layers was 0.2 to 0.6 too high, so a large birefringence may be half the real one, and a small one many times too small or of the wrong sign.", "The onsets share the error of HSE06's gap. In our tests on 31 oxides and halides of Zn, Cd, Ga, In, Ge, Sn or Sb, HSE06's gap was nearly always narrower than the measured one, by 0.55 eV on average.", "Coordinates of k are in the reciprocal axes of the conventional cell.", "The remaining notes are on the crystal's structure and ground state.", "The gap of a halide in r²SCAN+rVV10 is typically 25 to 35% too narrow, by our tests."], "values": {"refractive_index_at_long_wavelengths": 1.86, "electronic_permittivity": 3.48, "refractive_index_at_589_nm": 1.93, "refractive_index_at_589_nm_by_polarisation": {"along b": 1.91, "at 28° from c": 1.91, "at 52° from a": 1.96}, "birefringence_at_long_wavelengths": 0.057, "birefringence_at_589_nm": 0.056, "abbe_number": 18, "onset_of_direct_absorption_at_1_per_μm_eV": 3.97, "onset_above_band_gap_eV": 0.06, "onset_of_direct_absorption_at_10_per_μm_eV": 4.12, "direct_absorption_at_589_nm_per_μm": 0, "efficiency_of_an_ideal_solar_cell_0.5_μm_thick_by_direct_absorption_percent": 0.0}, "structure": {"cell": {"a": 11.614, "b": 9.043, "c": 9.533, "beta": 114.28}, "sites": [["Ga", "4i", 0.1396, 0, 0.3381], ["Sn", "4i", 0.438, 0, 0.7636], ["Br", "4i", 0.3316, 0, 0.9695], ["Cl", "4i", 0.1588, 0, 0.5761], ["Cl", "4i", 0.3315, 0, 0.3547], ["Cl", "8j", 0.0245, 0.1862, 0.2056]], "relaxed_in": "r²SCAN+rVV10", "starting_structure": "a calculated one from the Alexandria database"}, "ground_state": {"method": "r²SCAN+rVV10", "program": "dft", "energy_above_hull_meV_per_atom": 32, "magnetic_order": "none"}, "notes_on_the_results": {"notes": ["Every transition is moved up by 0.57 eV, which makes the least direct gap 3.97 eV, as in HSE06. The band gap in HSE06 is 3.92 eV, and without phonons nothing is absorbed between the two.", "The transition across r²SCAN+rVV10's least direct gap, at a point near k = (0.24, 0.52, −0.51), is allowed: its Kane energy 2|p|²/m is 1.33 eV, as a mean over polarisations.", "Some polarisation reaches 1 per μm at 3.97 eV, and at 4.19 eV all of them do, a spread of 0.22 eV. The first polarisation lies along b and the last nearly perpendicular to the ab plane, 90° apart.", "Up to 11 eV, the mean ε₂, smoothed by 0.1 eV, has peaks of 3.9 at 5.6 eV and 4.1 at 6.2 eV."]}, "run_times": {"this_property": ["HSE06 single point with band energies (14 atoms, 12 k-points, bands at 6 k-points): 24 s on 16 vCPUs (Intel Xeon).", "r²SCAN+rVV10 single point with independent-particle optics (14 atoms, 45 k-points, 141 bands, k·p interpolation between the k-points): 75 s on 4 vCPUs (AMD EPYC).", "r²SCAN+rVV10 single point with independent-particle optics (14 atoms, 45 k-points, 1 k-point for the optics, 33 empty bands): 31 s on 4 vCPUs (AMD EPYC).", "Together these used 13 vCPU-minutes."]}}